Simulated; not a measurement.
{"formula": "As2SeS2", "space_group": "P2_1/c", "property": "Bader charges", "method": {"name": "r²SCAN+rVV10, with Bader's analysis of the density", "program": "our DFT code", "known_error": "In our tests on over 100 crystals, our DFT code's and VASP's mean charges of an element differed by 0.01 e in the median, and by about 0.3 e at most, in perchlorates, where our DFT code's match a calculation with all the electrons."}, "notes": ["A Bader charge is not an oxidation state: in a salt it's usually smaller, and in an alloy it also counts how the atoms share the space.", "Our own script averages the atoms' charges, and gives any maximum of the density on a bond between two like atoms of a non-metal or metalloid to those atoms.", "The remaining notes are on the crystal's structure and ground state.", "The gap in r²SCAN+rVV10 is typically 20 to 30% too narrow, by our tests."], "caution": "The crystal's structure or ground state is in some doubt; see the notes after the results.", "structure": {"cell": {"a": 4.483, "b": 9.459, "c": 11.922, "beta": 107.48}, "sites": [["As", "4e", 0.053, 0.1288, 0.2786], ["As", "4e", 0.288, 0.673, 0.9832], ["Se", "4e", 0.1803, 0.0825, 0.6633], ["S", "4e", 0.0603, 0.7044, 0.5987], ["S", "4e", 0.3688, 0.6313, 0.3831]], "relaxed_in": "r²SCAN+rVV10", "starting_structure": "a calculated one from the Materials Project"}, "values": {"mean_charges_e": {"As": 0.75, "Se": -0.37, "S": -0.56}, "mean_basin_volumes_Å3": {"As": 19.7, "Se": 27.3, "S": 26.9}}, "ground_state": {"method": "r²SCAN+rVV10", "program": "our DFT code", "energy_above_hull_meV_per_atom": 20, "magnetic_order": "none"}, "notes_on_the_results": {"notes": ["The remaining notes are on the crystal's structure and ground state.", "The crystal's relaxation moved far from the starting structure.", "The crystal lies 20 meV per atom above another structure of this formula, one from our own calculations in space group P2_1/c too but with its atoms arranged differently."]}, "run_times": {"this_property": ["Our DFT code, r²SCAN+rVV10 single point with Bader charges (20 atoms, 84 k-points): 22 s on 16 vCPUs (AMD EPYC)."]}}